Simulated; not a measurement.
{"formula": "NaCu2HgCl6", "space_group": "C2/c", "property": "magnetic ground state among collinear orders", "method": {"name": "r²SCAN+U+rVV10 (U = 3 eV on Cu)", "program": "dft", "known_error": "It can choose the wrong order, or give one to a crystal that really has none, and on three antiferromagnets of divalent Cu in our tests, r²SCAN with a U made the strongest coupling 1.3 to 1.9 times the measured one. Its competing phases and elements may have used any of our builds. Put on one zero, their energies agreed within 0.13 meV per atom in nine of ten, but about one magnetic run in fifty ended in another state."}, "notes": ["The moments are spins alone, and a site's is that within a sphere whose radius is about 0.4 of its atom's shortest bond.", "A label such as Cl2 counts that element's sites, in the structure's order.", "The values with spin–orbit coupling rest on a further run, with no atom moved and the spins started along c. All the others leave it out."], "caution": "Some of these results are doubtful; see the notes after them.", "values": {"magnetic_order": "ferromagnetic", "kind_of_order_is_decided_in_this_method": false, "net_moment_μB_per_formula_unit": 1.0, "magnetisation_T": 0.049, "site_moments_μB": {"Cu": 0.33, "Cl2": 0.04, "Cl3": 0.07}, "spin_polarisation_at_fermi_level_percent": -100, "whole_band_gap_of_the_insulating_spin_eV": 2.65, "with_spin_orbit": {"sizes_of_spin_moments_μB": {"Cu": 0.32}, "net_spin_moment_μB_per_formula_unit": 0.99}, "without_it_on_the_same_k_points": {"sizes_of_spin_moments_μB": {"Cu": 0.33}, "net_spin_moment_μB_per_formula_unit": 1.0}, "list_of_orders": [{"order": "parallel spins", "energy_meV_per_magnetic_atom": 0}, {"order": "spins opposed in none of the Cu–Cu pairs at 3.73 Å, none at 4.69 Å and half at 5.15 Å", "energy_meV_per_magnetic_atom": 1.0}, {"order": "spins opposed in none of the Cu–Cu pairs at 3.73 Å, none at 4.69 Å and all at 5.15 Å", "energy_meV_per_magnetic_atom": 1.2}, {"order": "spins opposed in none of the Cu–Cu pairs at 3.73 Å, all at 4.69 Å and all at 5.15 Å", "energy_meV_per_magnetic_atom": 1.3}, {"order": "spins opposed in all of the Cu–Cu pairs at 3.73 Å, none at 4.69 Å and none at 5.15 Å", "energy_meV_per_magnetic_atom": 45}]}, "structure": {"cell": {"a": 12.4, "b": 11.756, "c": 6.621, "beta": 102.19}, "sites": [["Na", "4e", 0, 0.0941, 0.25], ["Cu", "8f", 0.1913, 0.4265, 0.2735], ["Hg", "4e", 0, 0.7344, 0.25], ["Cl", "8f", 0.1213, 0.2608, 0.0933], ["Cl", "8f", 0.1232, 0.0833, 0.6355], ["Cl", "8f", 0.1363, 0.4184, 0.5759]], "relaxed_in": "r²SCAN+U+rVV10 (U = 3 eV on Cu)", "starting_structure": "a calculated one from the Alexandria database"}, "ground_state": {"method": "r²SCAN+U+rVV10", "program": "dft", "energy_above_hull_meV_per_atom": 50}, "notes_on_the_results": {"notes": ["By their coarse meshes of k-points, the list's energies can be several meV off.", "The polarisation is averaged over about 0.1 eV, and is negative since it favours the minority spin.", "Started from a learned potential's guess instead, DFT relaxes the crystal into another form, with space group P-1 and 23.23 Å³ per atom, which is 6 meV per atom lower, and which the energy above the hull doesn't count. That form is ferromagnetic, with moments of up to 0.33 μB within atomic spheres.", "The magnetic order is undecided, since the lowest states are too close to rank with confidence. One of them has opposed spins and no net moment, and the values are for another.", "This is the lowest state found from 12 collinear starts. The list's distances and energies, per Cu, are from rougher runs with fewer k-points, on the structure relaxed from parallel spins. With the full k-points, and relaxed only where that promised a gain, the best other state lies 1.0 meV per Cu higher. The list leaves out further states, from +2.5 up.", "The electrons with a U may settle in several states, and this is the lowest that a search found in this cell.", "It is a half-metal, with its gap in the majority spin.", "The crystal comes out as a metal with its U, which suits insulators: a U favours moments, and an order of charges or orbitals that would open a gap can be missed."]}}